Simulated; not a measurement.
{"formula": "KSrPmCl6", "space_group": "P-31c", "property": "electric field gradients and quadrupole couplings", "method": {"name": "r²SCAN+rVV10", "program": "our DFT code", "known_error": "In our tests on 74 crystals, 83 quadrupole couplings of various elements lay typically 10% from the measured ones, and within 25% four times in five, though small ones can be far off."}, "notes": ["The gradients are for atoms at rest. Vzz is the tensor's principal value of largest size. A coupling is the size of eQVzz/h, for the isotope's tabulated quadrupole moment Q (Stone, IAEA, INDC(NDS)-0833, 2021).", "Any hyperfine field from the 4f moments of Pm is left out.", "The remaining notes are on the crystal's structure and ground state.", "Pm is calculated as trivalent, with its 4f electrons held in the core, so their moment and levels are left out. Its PAW file is pslibrary's, regenerated with an added f projector that was set by agreement with VASP.", "The gap in r²SCAN+rVV10 is usually too narrow, but the 4f levels that are left out, above all Pr's and Tb's, can really lie inside a wide gap, and make the real one narrower still."], "structure": {"cell": {"a": 7.369, "c": 12.489}, "sites": [["K", "2b", 0, 0, 0], ["Sr", "2c", "1/3", "2/3", 0.25], ["Pm", "2d", "2/3", "1/3", 0.25], ["Cl", "12i", 0.0166, 0.37, 0.6288]], "relaxed_in": "r²SCAN+rVV10", "starting_structure": "a calculated one from the Alexandria database"}, "values": {"sites": {"K": {"Vzz_1e21_V_per_m2": 0.59, "asymmetry": 0.0, "isotope": "39K", "quadrupole_coupling_size_MHz": 0.854, "highest_NQR_line_MHz": 0.427}, "Sr": {"Vzz_1e21_V_per_m2": 2.3, "asymmetry": 0.0, "isotope": "87Sr", "quadrupole_coupling_size_MHz": 17.0, "highest_NQR_line_MHz": 2.83}, "Pm": {"Vzz_1e21_V_per_m2": null}, "Cl": {"Vzz_1e21_V_per_m2": -2.91, "asymmetry": 0.7, "Vzz_axis": "at 83° to its shortest bond (to Pm)", "isotope": "35Cl", "quadrupole_coupling_size_MHz": 5.75, "highest_NQR_line_MHz": 3.1}}}, "ground_state": {"method": "r²SCAN+rVV10", "program": "our DFT code", "energy_above_hull_meV_per_atom": 81, "magnetic_order_without_4f_moments": "none"}, "notes_on_the_results": {"notes": ["In 10²¹ V/m², Vzz comes out as +2.97 (asymmetry 0.00) at Pm. That isn't given as a value, since the 4f electrons are frozen as a round shell, which leaves out their own gradient.", "By Löwdin's projections, Cl's p orbital along the axis of Vzz holds 1.88 electrons, and the two across it 1.83 each on average. These counts move charge from anions to cations, so they compare only between sites with like neighbours, and to about 0.03 electron. In our tests an imbalance of under 0.2 electron followed the gradient poorly."]}, "run_times": {"this_property": ["Our DFT code, r²SCAN+rVV10 single point with electric field gradients (18 atoms, 75 k-points): 8 s on 16 vCPUs (Intel Xeon).", "Our DFT code, r²SCAN+rVV10 single point (18 atoms, 75 k-points): 11 s on 16 vCPUs (AMD EPYC).", "Together these used 5.1 vCPU-minutes."]}}